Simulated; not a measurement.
{"formula": "C2H12N6O6S2Zn", "space_group": "Fdd2", "property": "band gap under pressure", "method": {"name": "r²SCAN+rVV10, from cells of slightly less and more volume with the shape and atoms relaxed, at 0 K", "program": "dft", "known_error": "In our tests of r²SCAN on nine mostly stiff crystals without moments, the gap's dE/d ln V was on average 1.0 eV from the measured one and its dE/dP 7 meV per GPa, though a soft crystal's error per GPa can be many times that."}, "notes": ["The remaining notes are on the crystal's structure and ground state.", "The gap in r²SCAN+rVV10 is typically 20 to 30% too narrow, by our tests."], "structure": {"cell": {"a": 11.853, "b": 14.313, "c": 14.194}, "sites": [["Zn", "8a", 0, 0, 0.0019], ["C", "16b", 0.118, 0.1147, 0.5629], ["O", "16b", 0.0379, 0.0932, 0.0964], ["O", "16b", 0.0998, 0.2247, 0.0009], ["O", "16b", 0.1195, 0.2272, 0.1717], ["N", "16b", 0.0405, 0.1144, 0.6307], ["N", "16b", 0.0554, 0.2966, 0.8103], ["N", "16b", 0.1195, 0.1822, 0.4987], ["H", "16b", 0.0156, 0.3325, 0.1366], ["H", "16b", -0.0013, 0.2928, 0.7569], ["H", "16b", 0.0511, 0.0695, 0.6851], ["H", "16b", 0.0608, 0.2444, 0.858], ["H", "16b", 0.0531, 0.227, 0.4962], ["H", "16b", 0.076, 0.4277, 0.6938], ["S", "16b", 0.115, 0.4142, 0.332]], "relaxed_in": "r²SCAN+rVV10", "starting_structure": "a measured one from the Crystallography Open Database"}, "values": {"gap_slope_with_pressure_meV_per_GPa": 138, "gap_slope_with_log_volume_eV": -4.24, "least_direct_gap_slope_with_log_volume_eV": -4.22, "hydrostatic_bulk_modulus_GPa": 30.7}, "ground_state": {"method": "r²SCAN+rVV10", "program": "dft", "energy_above_hull_meV_per_atom": 83, "band_gap_eV": 5.17, "magnetic_order": "none"}, "notes_on_the_results": {"notes": ["With 2% less and more volume (steps of 0.02 in ln V), and the shape and atoms relaxed, the pressure changes by +0.65 and −0.58 GPa, which is a bulk modulus of 30.7 GPa. Each 1% of volume changes a by 0.46%, b by 0.43% and c by 0.11%.", "The r²SCAN+rVV10 gap changes by +83 meV when squeezed and by −87 meV when stretched, so dE/d ln V is −4.24 eV and dE/dP is 138.1 meV per GPa.", "The gap stays direct, so the least direct gap has nearly the same slope."]}, "run_times": {"this_property": ["r²SCAN+rVV10 relaxation in a fixed cell, 8 runs (58 atoms, 4×4×4 k-mesh): from 20 s (2 steps) to 1.7 min (9 steps) on 16 vCPUs (AMD EPYC), summing to 9.1 min.", "r²SCAN+rVV10 single point with band energies, 3 runs (58 atoms, 16 k-points, bands at 14 k-points): 16 to 20 s each on 16 vCPUs (AMD EPYC), summing to 53 s.", "Together these used 2.7 vCPU-hours."]}}